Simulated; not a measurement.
{"formula": "Na2SrVO(PO4)2", "space_group": "Pnma", "property": "band gap and magnetic moments under pressure", "method": {"name": "r²SCAN+U (U = 1 eV on V), from cells of slightly less and more volume with the shape and atoms relaxed, at 0 K", "program": "dft", "known_error": "In our tests of r²SCAN on nine mostly stiff crystals without moments, the gap's dE/d ln V was on average 1.0 eV from the measured one and its dE/dP 7 meV per GPa, though a soft crystal's error per GPa can be many times that, and those tests say nothing of a magnet's slopes."}, "notes": ["The remaining notes are on the crystal's structure and ground state.", "r²SCAN+U can choose the wrong magnetic order, or give one to a crystal that really has none.", "A U can give moments to a compound with one d electron that really has none, as it does the metal SrVO₃, and VO₂, whose ions really pair."], "caution": "Some of these results are doubtful; see the notes after them.", "values": {"gap_slope_with_pressure_meV_per_GPa": 2.9, "gap_slope_with_log_volume_eV": -0.26, "least_direct_gap_slope_with_log_volume_eV": -0.41, "log_moment_slope_with_log_volume": 0.22, "hydrostatic_bulk_modulus_GPa": 87.9}, "structure": {"cell": {"a": 10.631, "b": 6.619, "c": 10.264}, "sites": [["Na", "8d", 0.2169, 0, 0.1358], ["Sr", "4c", 0.0571, 0.25, 0.4026], ["V", "4c", 0.0281, 0.25, 0.8109], ["P", "4c", 0.315, 0.25, 0.9165], ["P", "4c", 0.413, 0.25, 0.3688], ["O", "4c", 0.1033, 0.25, 0.6742], ["O", "4c", 0.1703, 0.25, 0.9324], ["O", "4c", 0.2844, 0.25, 0.3007], ["O", "4c", 0.3521, 0.25, 0.7713], ["O", "4c", 0.4014, 0.25, 0.5176], ["O", "8d", 0.0076, 0.564, 0.8203], ["O", "8d", 0.1319, 0.5657, 0.4867]], "relaxed_in": "r²SCAN+U (U = 1 eV on V)", "starting_structure": "a calculated one from the Materials Project"}, "ground_state": {"method": "r²SCAN+U", "program": "dft", "energy_above_hull_meV_per_atom": 0, "band_gap_eV": 2.35, "magnetic_order": "ferromagnetic", "kind_of_order_is_decided_in_this_method": false}, "notes_on_the_results": {"notes": ["With 2% less and more volume (steps of 0.02 in ln V), and the shape and atoms relaxed, in the same magnetic order, the pressure changes by +1.85 and −1.67 GPa, which is a bulk modulus of 87.9 GPa. Each 1% of volume changes a by 0.37%, b by 0.27% and c by 0.36%.", "The r²SCAN+U gap changes by +5 meV when squeezed and by −5 meV when stretched, so dE/d ln V is −0.26 eV and dE/dP is 2.9 meV per GPa.", "The least direct gap changes by +9 meV when squeezed and by −8 meV when stretched, so its dE/d ln V is −0.41 eV and its dE/dP is 4.7 meV per GPa.", "The integral of the spin density's size, which is 0.09 μB per atom, changes by −0.44% when squeezed and by +0.44% when stretched, so d ln m/d ln V is 0.22. The net moment doesn't change.", "A slope of under 1 eV in the volume is within the method's error, so even its sign is unsure.", "The remaining notes are on the crystal's structure and ground state.", "The magnetic order is undecided, since the lowest states are too close to rank with confidence."]}, "run_times": {"this_property": ["r²SCAN+U relaxation in a fixed cell, 6 runs (60 atoms, 54 k-points, spin-polarised): from 35 s (2 steps) to 3.4 min (6 steps) on 16 vCPUs, summing to 13 min.", "r²SCAN+U single point with band energies, 3 runs (60 atoms, 54 k-points, bands at 22 k-points, spin-polarised): 35 to 87 s each on 16 vCPUs, summing to 3.0 min.", "Together these used 4.4 vCPU-hours."]}}